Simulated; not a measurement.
{"formula": "TlGeSbO6", "space_group": "P-31c", "property": "Mössbauer parameters", "of": {"nucleus": "121Sb"}, "method": {"name": "r²SCAN", "program": "dft", "known_error": "In our tests its isomer shifts missed 16 measured ones by 0.5 mm/s on average, and its quadrupole couplings missed 83 measured ones of various elements, three of them Sb's, by 10% in the median."}, "notes": ["The parameters are for atoms at rest. Velocities are for the γ ray of 37.13 keV. The coupling is eQVzz, for the ground level's tabulated quadrupole moment Q of −543 mb (Stone, IAEA, INDC(NDS)-0833, 2021).", "The isomer shift is against InSb, from the density at the nucleus by a straight line that is fitted to the measured shifts of 16 sites. In our tests that line put InSb itself at +0.47 mm/s, and not at zero. How well it ranks similar crystals hasn't been tested.", "Spin–orbit coupling is left out, which can move the gradients at and beside Tl and Sb. In our tests it moved some heavy elements' by next to nothing, and Bi's in Bi₂Se₃ by over half.", "The remaining notes are on the crystal's structure and ground state.", "The gap in r²SCAN is typically 20 to 30% too narrow, by our tests."], "values": {"sites": {"Sb": {"isomer_shift_mm_per_s": 8.05, "quadrupole_coupling_mm_per_s": -2.46, "Vzz_1e21_V_per_m2": 5.62, "asymmetry": 0, "Vzz_axis": "along c"}}}, "structure": {"cell": {"a": 5.116, "c": 9.456}, "sites": [["Tl", "2b", 0, 0, 0], ["Ge", "2c", "1/3", "2/3", 0.25], ["Sb", "2d", "2/3", "1/3", 0.25], ["O", "12i", 0.0125, 0.3725, 0.1385]], "relaxed_in": "r²SCAN", "starting_structure": "a calculated one from the Alexandria database"}, "ground_state": {"method": "r²SCAN", "program": "dft", "energy_above_hull_meV_per_atom": 0, "magnetic_order": "none"}, "notes_on_the_results": {"notes": ["By Löwdin's projections, Sb's valence shell holds 0.97 s and 1.74 p electrons, of which the p orbital along the axis of Vzz holds 0.57 electrons, and the two across it 0.58 each on average. These counts move charge from anions to cations, so they compare only between sites with like neighbours, and to about 0.03 electron. In our tests an imbalance of under 0.2 electron followed the gradient poorly. In a few test crystals an s electron was worth about −19 mm/s of shift, and a p electron +1."]}, "run_times": {"this_property": ["r²SCAN single point with electric field gradients (18 atoms, 256 k-points): 25 s on 4 vCPUs (Intel Xeon).", "r²SCAN single point (18 atoms, 256 k-points): 34 s on 4 vCPUs (Intel Xeon).", "Together these used 3.9 vCPU-minutes."]}}